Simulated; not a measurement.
{"formula": "VCo4Pt", "space_group": "P6/mmm", "property": "magnetic moments under pressure", "method": {"name": "r²SCAN, from cells of slightly less and more volume with the shape and atoms relaxed, at 0 K", "program": "dft", "known_error": "In our tests of r²SCAN on three strongly magnetic metals, the net moment's fall with pressure was within 12% of the measured one in two of them, but three times too small in YFe₂, and in 29 crystals whose d ln m/d ln V was 1 or more, another meta-GGA found no magnetic order in half, and typically differed by a factor of two in the rest."}, "notes": ["The values leave out spin–orbit coupling.", "The remaining notes are on the crystal's structure and ground state.", "r²SCAN puts the magnetic metals Cr, Fe and Co too low in energy beside many of their compounds, so one that has been made can seem unstable, most of all where that element is among its competing phases.", "r²SCAN can give a metal moments that are too large, or that the real one lacks, and can choose the wrong order."], "structure": {"cell": {"a": 4.062, "c": 5.068}, "sites": [["V", "1a", 0, 0, 0], ["Co", "4h", "1/3", "2/3", 0.2442], ["Pt", "1b", 0, 0, 0.5]], "relaxed_in": "r²SCAN", "starting_structure": "a calculated one from the Alexandria database"}, "values": {"log_moment_slope_with_log_volume": 1.16, "hydrostatic_bulk_modulus_GPa": 196}, "ground_state": {"method": "r²SCAN", "program": "dft", "energy_above_hull_meV_per_atom": 132, "magnetic_order": "ferrimagnetic"}, "notes_on_the_results": {"notes": ["With 2% less and more volume (steps of 0.02 in ln V), and the shape and atoms relaxed, in the same magnetic order, the pressure changes by +4.10 and −3.74 GPa, which is a bulk modulus of 196 GPa. Each 1% of volume changes a by 0.36% and c by 0.27%.", "The integral of the spin density's size, which is 1.66 μB per atom, changes by −2.37% when squeezed and by +2.26% when stretched, so d ln m/d ln V is 1.16. The net moment changes by −0.067 and +0.057 μB per formula unit."]}, "run_times": {"this_property": ["r²SCAN relaxation in a fixed cell, 7 runs (6 atoms, 1,440 k-points, spin-polarised): from 10 s (1 step) to 26 s (3 steps) on 16 vCPUs (Intel Xeon), summing to 1.9 min."]}}